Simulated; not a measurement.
{"formula": "Ba2CaRhO6", "space_group": "Fm-3m", "property": "refractive index and optical absorption", "method": {"name": "r²SCAN by independent particles, moved to HSE06's gap, without excitons, local fields, phonons or spin–orbit coupling", "program": "dft", "known_error": "We have no test on magnets, and in our tests on 54 other crystals with direct gaps over 1.2 eV, it missed the refractive index measured below the gap by 3% on average."}, "notes": ["The onsets share the error of HSE06's gap. In our one test on a magnet of a 4d or 5d metal HSE06's gap was about 2 eV wider than the measured one, and in 44 magnetic insulators of 3d metals it missed by 0.7 eV on average.", "The remaining notes are on the crystal's structure and ground state.", "r²SCAN can choose the wrong magnetic order, or give one to a crystal that really has none."], "caution": "Some of these results are doubtful; see the notes after them.", "values": {"refractive_index_at_long_wavelengths": 2.67, "electronic_permittivity": 7.11, "refractive_index_at_589_nm": 2.49, "abbe_number": null, "onset_of_direct_absorption_at_1_per_μm_eV": 1.67, "onset_above_band_gap_eV": 0.55, "onset_of_direct_absorption_at_10_per_μm_eV": 1.79, "direct_absorption_at_589_nm_per_μm": 37, "efficiency_of_an_ideal_solar_cell_0.5_μm_thick_by_direct_absorption_percent": 20.4}, "structure": {"cell": {"a": 8.346}, "sites": [["Ba", "8c", 0.25, 0.25, 0.25], ["Ca", "4a", 0, 0, 0], ["Rh", "4b", 0.5, 0.5, 0.5], ["O", "24e", 0.2699, 0, 0]], "relaxed_in": "r²SCAN", "starting_structure": "a calculated one from the Alexandria database"}, "ground_state": {"method": "r²SCAN", "program": "dft", "energy_above_hull_meV_per_atom": 0, "magnetic_order": "antiferromagnetic"}, "notes_on_the_results": {"notes": ["Every transition is moved up by 0.75 eV, which makes the least direct gap 1.13 eV, as in HSE06. That is also its band gap.", "The transition across r²SCAN's least direct gap is forbidden or nearly so: its Kane energy 2|p|²/m is under 0.01 eV. No transition at that point up to 3.0 eV higher has a mean Kane energy of 1 eV.", "Direct absorption that is under 1 per μm, but can still matter in a thick piece, begins at the least direct gap of 1.13 eV.", "The polarisations' onsets lie close together: their spread, from where one reaches 1 per μm to where all do, is 0.04 eV.", "Up to 8 eV, the mean ε₂, smoothed by 0.1 eV, has 5 peaks, of which the lowest in energy and the most prominent are 10 at 2.0 eV, 9.2 at 2.5 eV, 5.8 at 5.6 eV and 6.1 at 7.3 eV.", "Light of 589 nm lies above the direct gap, so the index there is the real part of a complex one, which we haven't tested and which can change fast with the wavelength. The mean index doesn't rise from 656 nm to 486, where it is 4.01 and 2.66, so it has no Abbe number.", "Sunlight (AM1.5G) offers 43.4 mA/cm² above the band gap of 1.13 eV, of which a film 500 nm thick on a mirror, with no reflection at its front, absorbs 26.9. With only the radiative loss of a perfect absorber with that gap, a film's efficiency would be 20.4%. That is as uncertain as the absorption near the edge.", "The shift exceeds the gap that it corrects, so the strength of the absorption near the edge is uncertain. Where that absorption is strong, the index is uncertain too, even at long wavelengths. In a magnet one shift for all transitions is crude, and those within an ion's own shell, which colour many such crystals, are missing. Its magnetic order, with its orbitals, has less symmetry than the given structure, and so adds to any difference between polarisations. Domains, or warmth, would average that part out.", "The order of its spins splits polarisations that the given structure makes alike, so the spread of the onsets is unsure, and the birefringence may owe something to that order.", "HSE06 can hold up moments and open a false gap in a compound of a 4d or 5d metal that is really a metal, as many ruthenates and molybdates are.", "The remaining notes are on the crystal's structure and ground state.", "Without a U, the gap in r²SCAN of a compound with moments on an open d shell can be several times too narrow.", "The ground state leaves out spin–orbit coupling, which is strong on Rh, and can change or remove the moments, and with them the order and any gap."]}, "run_times": {"this_property": ["HSE06 single point with band energies (20 atoms, 32 k-points, bands at 1 k-point, spin-polarised): 23 s on 16 vCPUs (AMD EPYC).", "r²SCAN single point with independent-particle optics (20 atoms, 150 k-points, 75-point k-mesh for the optics, 185 bands, k·p interpolation between the k-points, spin-polarised): 42 s on 16 vCPUs (AMD EPYC).", "r²SCAN single point with independent-particle optics (20 atoms, 150 k-points, 1 k-point for the optics, 64 empty bands, spin-polarised): 25 s on 16 vCPUs (AMD EPYC).", "Together these used 24 vCPU-minutes."]}}